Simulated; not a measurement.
{"formula": "GdAlO3", "space_group": "Pnma", "property": "the electronic and static permittivities, Born charges and optical vibrations at Γ", "method": {"name": "the dielectric response, starting from the crystal as relaxed in r²SCAN", "program": "our DFT code", "run_in": "PBEsol", "as_run": ["Perturbation theory here doesn't take r²SCAN with spin, so the crystal was relaxed again in PBEsol. Its cell is then 0.6% smaller, and its gap on the k-mesh is 3.49 eV."], "by_quantity": ["birefringence: PBEsol, of the electrons alone, at long wavelengths, on the crystal relaxed again in that; in size", "electronic permittivity, static permittivity: PBEsol, on the crystal relaxed again in that", "refractive index: PBEsol, of the electrons alone, at long wavelengths, on the crystal relaxed again in that"], "in_general": "Perturbation theory gives the electronic permittivity and Born charges, without dispersion corrections. Where it can't take the ground state's functional, the crystal is relaxed in another. Harmonic vibrations give the ions' part. Against measurements, r²SCAN's electronic permittivity was typically 5% off (HSE06's 2%), at worst 31% high or 66% low, and the top frequency 3%. Across 120 crystals, r²SCAN's static permittivity was typically 4% off below 20, and 21% above. Our DFT code gives the electrons' response and force constants. A repeat uses VASP. Our own scripts take slopes where VASP gives only forces or Berry phases, impose symmetry and sum rules, find the modes, and apply Gonze and Lee's formulas.", "caveats": ["In our tests on other crystals, without a U, PBEsol's electronic permittivity was typically 10% above measurement, and more at narrow gaps."]}, "notes": ["Our DFT code calculated the response to a field and the vibrations at Γ by perturbation theory in PBEsol, for the relaxed crystal, in its magnetic order."], "structure": {"cell": {"a": 5.307, "b": 7.444, "c": 5.247}, "sites": [["Gd", "4c", 0.0397, 0.25, 0.491], ["Al", "4a", 0, 0, 0], ["O", "4c", 0.4849, 0.25, 0.5742], ["O", "8d", 0.2147, 0.5394, 0.7152]], "relaxed_in": "r²SCAN", "starting_structure": "a measured one from the Crystallography Open Database"}, "values": {"electronic_permittivity": 4.57, "static_permittivity": 19.9, "refractive_index": 2.138, "birefringence": 0.034, "lowest_optical_vibration_at_Γ_in_cm⁻¹": 95, "highest_vibration_at_Γ_without_the_longitudinal_shift_in_cm⁻¹": 723, "highest_vibration_at_Γ_with_the_longitudinal_shift_in_cm⁻¹": 725}, "notes_on_the_results": {"notes": ["Perturbation theory here doesn't take r²SCAN with spin, so the crystal was relaxed again in PBEsol. Its cell is then 0.6% smaller, and its gap on the k-mesh is 3.49 eV. In our tests on other crystals, without a U, PBEsol's electronic permittivity was typically 10% above measurement, and more at narrow gaps.", "Electronic permittivity ε∞, with the ions held: 4.57 along a, 4.50 along b and 4.64 along c, with a mean of 4.57. Well below the gap and above the vibrations, the mean gives a refractive index of 2.138, and the birefringence is 0.034.", "Born charges in e, as means over directions: Gd +4.11, Al +2.98, O1 −2.37 (principal values −2.67, −2.34 and −2.09), O2 −2.36.", "Static permittivity, with the ions free and the cell held: 20.1 along a, 19.1 along b and 20.5 along c, with a mean of 19.9. Of the 15.3 that the ions add to the mean, 3.39 comes from the vibration at 202 cm⁻¹ (kinetic energy 51% O, 31% Gd and 18% Al), 3.23 from that at 198 cm⁻¹ (54% O, 30% Gd and 16% Al) and 3.14 from that at 204 cm⁻¹ (48% O, 33% Gd and 18% Al). The lowest vibration that adds 0.1 or more is at 127 cm⁻¹ (90% Gd), and adds 0.26. The polar vibrations' mean frequency, weighted by what each adds and taken over inverse squares, is 231 cm⁻¹.", "Optical vibrations at Γ, without the longitudinal shift, run from 95 to 723 cm⁻¹, and number 57. The lowest one's kinetic energy is 95% Gd, and the highest one's 100% O. With the field that a long polar wave brings, the highest frequency in any direction is 725 cm⁻¹, and that vibration's kinetic energy is 65% O and 34% Al."]}, "run_times": {"this_calculation": ["Our DFT code, PBEsol single point, 2 runs (20 atoms, spin-polarised): 57 s (54 k-points) and 2.0 min (200 k-points) on 4 vCPUs (Intel Xeon).", "Our DFT code, PBEsol relaxation (20 atoms, 54 k-points, spin-polarised, 7 steps): 70 s on 16 vCPUs (Intel Xeon).", "Our DFT code, PBEsol single point with band energies, 3 runs (20 atoms, 200 k-points, spin-polarised): from 23 s (bands at 21 k-points) to 51 s (bands at 81 k-points) on 16 vCPUs, summing to 1.9 min.", "Our DFT code, PBEsol DFPT Γ-point phonons, permittivity and Born charges with their ground state (20 atoms, 54 k-points, 96-point k-mesh for the field's response in a reduced basis, spin-polarised): 7.3 min on 16 vCPUs (Intel Xeon).", "Together these used 3.0 vCPU-hours."]}}